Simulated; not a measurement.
{"formula": "BiMn2O2(PO4)", "space_group": "Pnma", "property": "lattice thermal conductivity", "of": {"temperature_K": 300}, "method": {"name": "the phonons' Boltzmann equation with three-phonon, four-phonon and isotope scattering but none by spins, and wave-like tunnelling between branches, on forces from r²SCAN+U", "program": "The DFT code, and phono3py 4.13, with our own scripts for the force constants, the four-phonon rates and the isotopes' scattering", "known_error": "In our test of r²SCAN near 300 K on 44 crystals that are bonded in three dimensions, it lay typically 13% above single crystals' measured values and 50% above polycrystals', and one in ten was off by a factor of 2. None of those was a metal or a magnet, or held hydrogen. Our first tests had four-phonon rates from the quartic constants alone. With this record's method, on r²SCAN's or r²SCAN+rVV10's forces from the DFT code, 68 crystals' conductivities near 300 K lay a median of 12% above their measured values, and missed them by a factor of 1.3 on average. Most of those have no molecular ion."}, "notes": ["The crystal is taken as perfectly ordered, and any mixing of its elements on one kind of site, as in a solid solution, would usually lower the conductivity, and greatly if their masses differ widely.", "The conductivity is a mean over directions, for the perfect lattice as it is at 0 K, whether or not that survives to this temperature.", "The force constants were fitted to the forces in 36 randomly displaced supercells, with Born charges found by perturbation theory with PBEsol+U, on the crystal as relaxed in that, with a U of 3.9 eV on Mn.", "The forces are those of the antiferromagnetic state that was calculated, at 0 K. Heat that the spins carry is left out, and so is their scattering of phonons. That scattering would lower the lattice's part, above all where the spins are disordered. In our test at 300 K, MnF₂, MnO and MnTe, and NiO and Fe₂O₃ with a U, came out at 0.7 to 1.4 times their measured conductivities, but Cr₂O₃ at 3.4 times.", "The strongest bonds set the cubic forces' share, which says little of a loosely held atom.", "The carriers' medians are weighted by the heat that each mode carries, and that of the free path needn't be the product of the other two. These medians follow whichever modes still carry the heat, so more scattering can raise them.", "The carriers' speed along a direction is only its part that way, and the figures that name no direction are of the mean.", "Branches are counted from the lowest at each wavevector.", "The phonons' mesh has 105 wavevectors, and a listed mode's share of the heat is that of all its equivalent wavevectors together. The modes nearest Γ also stand for the longer waves that the mesh misses, so their shares, and those of the lowest frequencies, depend on the mesh.", "Tunnelling between branches is in the conductivity, and is left out of the shares of the heat and of the medians.", "An element's sites are numbered in the order in which the structure lists them.", "The heat capacity and the diffusivity too are the vibrations' alone.", "Wavevectors q are in the reciprocal axes of the conventional cell.", "The vibrations are calculated without spin–orbit coupling, which can shift them with such heavy atoms.", "The remaining notes are on the crystal's structure and ground state.", "In our tests on oxides, the gap in r²SCAN with a U missed measured ones by 0.5 eV on average, and was about as often too wide as too narrow.", "With spin–orbit coupling a gap in r²SCAN+U is usually too narrow, so it needn't be nearer the real one than the gap without.", "r²SCAN+U can choose the wrong magnetic order, or give one to a crystal that really has none."], "caution": "The crystal's structure or ground state is in some doubt; see the notes after the results.", "structure": {"cell": {"a": 12.091, "b": 5.389, "c": 8.109}, "sites": [["Bi", "4c", 0.0947, 0.25, 0.0123], ["Mn", "4c", 0.3982, 0.25, 0.1902], ["Mn", "4c", 0.4017, 0.25, 0.7931], ["P", "4c", 0.1974, 0.25, 0.4685], ["O", "4c", 0.2394, 0.25, 0.2891], ["O", "4c", 0.294, 0.25, 0.5902], ["O", "8d", 0.0057, 0.5027, 0.8341], ["O", "8d", 0.1263, 0.013, 0.492]], "relaxed_in": "r²SCAN+U (U = 1.7 eV on Mn)", "starting_structure": "a calculated one from the Materials Project"}, "values": {"conductivity_W_per_m_K": 2.0, "conductivity_by_axis_W_per_m_K": {"a": 1.4, "b": 2.9, "c": 1.6}, "isotopically_pure_conductivity_W_per_m_K": 2.0, "conductivity_in_100_nm_grains_W_per_m_K": 1.7, "conductivity_by_axis_within_one_100_nm_grain_W_per_m_K": {"a": 1.1, "b": 2.7, "c": 1.4}, "frequency_below_which_heat_is_carried_in_100_nm_grains_cm-1": {"50%": 64, "90%": 368}, "percent_of_heat_by_the_lowest_three_branches_in_100_nm_grains": 34, "lattice_thermal_diffusivity_mm2_per_s": 0.86, "isochoric_heat_capacity_MJ_per_m3_K": 2.33, "heat_carriers": {"median_free_path_nm": 7.9, "median_speed_km_per_s": 2.0, "median_lifetime_ps": 4.6, "percent_of_heat_capacity_that_carries_half_the_heat": 1.6}, "heat_carriers_along_the_best_direction": {"median_speed_km_per_s": 1.9, "median_lifetime_ps": 1.9, "percent_of_heat_capacity_that_carries_half_the_heat": 2.6}, "heat_carriers_along_the_worst_direction": {"median_speed_km_per_s": 1.8, "median_lifetime_ps": 12, "percent_of_heat_capacity_that_carries_half_the_heat": 0.13}, "frequency_below_which_heat_is_carried_cm-1": {"50%": 49, "90%": 344}, "percent_of_heat_by_frequency_cm-1": {"0 to 50": 51, "50 to 100": 19, "100 to 150": 8, "150 to 200": 7, "200 to 250": 3, "250 to 300": 1, "300 to 350": 2, "350 to 400": 3, "400 to 450": 2, "over 450": 5}, "percent_of_heat_by_branch": {"1": 15, "2": 17, "3": 6, "4": 15, "5": 3, "6": 2, "7 to 120": 42}, "modes_that_carry_the_most_heat": [{"branch": 4, "at": "q = (0, 0, 1/5)", "equivalent_wavevectors": 2, "frequency_cm-1": 43, "speed_km_per_s": 4.8, "lifetime_ps": 14, "percent_of_heat": 5.4}, {"branch": 4, "at": "q = (1/3, 0, 0)", "equivalent_wavevectors": 2, "frequency_cm-1": 38, "speed_km_per_s": 3.7, "lifetime_ps": 16, "percent_of_heat": 4.6}, {"branch": 2, "at": "q = (1/3, 0, 1/5)", "equivalent_wavevectors": 4, "frequency_cm-1": 29, "speed_km_per_s": 2.2, "lifetime_ps": 23, "percent_of_heat": 3.6}, {"branch": 2, "at": "q = (1/3, 0, 0)", "equivalent_wavevectors": 2, "frequency_cm-1": 22, "speed_km_per_s": 2.5, "lifetime_ps": 23, "percent_of_heat": 2.9}, {"branch": 2, "at": "q = (0, 1/7, 0)", "equivalent_wavevectors": 2, "frequency_cm-1": 23, "speed_km_per_s": 2.5, "lifetime_ps": 23, "percent_of_heat": 2.8}, {"branch": 1, "at": "q = (0, 0, 1/5)", "equivalent_wavevectors": 2, "frequency_cm-1": 18, "speed_km_per_s": 2.3, "lifetime_ps": 32, "percent_of_heat": 2.8}, {"branch": 1, "at": "q = (1/3, 1/7, 1/5)", "equivalent_wavevectors": 8, "frequency_cm-1": 33, "speed_km_per_s": 1.8, "lifetime_ps": 12, "percent_of_heat": 2.3}, {"branch": 2, "at": "q = (1/3, 1/7, 0)", "equivalent_wavevectors": 4, "frequency_cm-1": 32, "speed_km_per_s": 2.4, "lifetime_ps": 11, "percent_of_heat": 2.0}], "heat_capacity_weighted_anharmonic_linewidth_percent_of_frequency": 3.5, "cubic_forces_at_classical_thermal_displacements_percent_of_harmonic": 15, "four_phonon_percent_of_heat_carrying_phonons_scattering": 13, "tunnelling_percent_of_conductivity": 25}, "ground_state": {"method": "r²SCAN+U", "program": "dft", "energy_above_hull_meV_per_atom": 0, "magnetic_order": "antiferromagnetic"}, "notes_on_the_results": {"notes": ["The isotopes' scattering is by Tamura's formula, with each atom's density of modes from our own sum over 8,333 wavevectors, in place of phono3py's widths.", "The four-phonon rates are our own sum of the golden rule. Beside the quartic constants, their amplitude has the cubic ones in second order, which cancel much of the quartic term where stiff bonds swing.", "Resonances, which the three-phonon rates already count, are subtracted from the four-phonon ones, and a rate that then falls below zero is set to zero.", "The mean conductivity may not be converged, since in the relaxation-time approximation it changes by 14% between a coarser mesh of phonons and this one.", "The conductivity along a may not be converged, since the mesh of phonons has no more wavevectors along a than the coarser one that checks it.", "The value along c is rough, since in the relaxation-time approximation it changes by 33% between a coarser mesh of phonons and this one.", "The conductivity would be 13% higher without four-phonon scattering, and 1% lower in the relaxation-time approximation.", "Our own correction for the longest sound waves, which phono3py's mesh samples poorly, gives 11% of the conductivity.", "The grains' walls are taken to scatter every phonon. The conductivity in grains includes 0.50 W/(m K) of tunnelling, which was calculated again with the walls' scattering added to the modes' widths. The values by axis within one grain include tunnelling.", "Tunnelling isn't calculated again for the mean values without four-phonon scattering and with one isotope of each element, but is held at 0.50 W/(m K).", "By the fitted force constants, the lowest optical mode at Γ is 31 cm⁻¹, moving the atoms mostly along b, with 56% of its kinetic energy on Bi, 23% on O (17% on O4) and 20% on Mn (12% on Mn2); and the lowest mode of the waves that double the cell, at q = (1/2, 0, 0), is 23 cm⁻¹, moving the atoms mostly along b, with 56% of its kinetic energy on Bi, 22% on Mn (12% on Mn2) and 19% on O (12% on O4). Under 40 cm⁻¹ the fit can be off by tens of cm⁻¹, and can hide a weak instability. A mode can be low because its atoms are heavy, so these shares needn't show which atom is held most loosely.", "A separate calculation of its harmonic spectrum, by frozen waves, found no imaginary mode at its own wavevectors.", "The remaining notes are on the crystal's structure and ground state.", "The ground state's band edges weren't searched for again with spin–orbit coupling, so its gap with that may be too wide."]}, "run_times": {"this_property": ["Drawing of randomly displaced supercells: 3 s on 4 vCPUs (Intel Xeon).", "r²SCAN+U single point, 40 runs (spin-polarised): from 19 s (120 atoms, 2 k-points) to 3.3 min (200 atoms, 6 k-points) on 16 vCPUs (AMD EPYC), summing to 38 min.", "PBEsol+U single point, 2 runs (40 atoms, spin-polarised): 14 s (24 k-points) and 39 s (105 k-points) on 16 vCPUs (AMD EPYC).", "PBEsol+U relaxation (40 atoms, 24 k-points, spin-polarised, 6 steps): 35 s on 16 vCPUs (AMD EPYC).", "PBEsol+U single point with band energies, 3 runs (40 atoms, 105 k-points, spin-polarised): from 48 s (bands at 21 k-points) to 89 s (bands at 73 k-points) on 16 vCPUs (AMD EPYC), summing to 3.2 min.", "PBEsol+U DFPT permittivity and Born charges with their ground state (40 atoms, 36 k-points, further k-points of its own for the field's response, spin-polarised): 3.5 min on 16 vCPUs (AMD EPYC).", "phono3py and our own script, phonon Boltzmann transport with three-phonon scattering and randomly sampled four-phonon processes, after a fit of force constants to given forces (40 atoms, 105 three-phonon q-points): 16 min on 16 vCPUs (AMD EPYC).", "Together these used 17 vCPU-hours."]}}